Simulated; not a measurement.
{"formula": "SnBi3Sb4", "space_group": "Amm2", "property": "relaxed structure and formation energy", "method": {"name": "r²SCAN+rVV10", "program": "dft"}, "notes": ["A learned potential took the relaxation's first steps, and DFT finished it. No distortion of lower symmetry was looked for, except any that an order of spins or orbitals brings, so the crystal may be unstable against one.", "The hull is built from a list of measured and predicted phases of these elements, in the same method. Most of those were relaxed by a learned potential and then loosely by DFT, which in a few left the potential's cell as it was.", "Without spin–orbit coupling, which lowers free atoms of Tl, Pb, Bi and Po, the cohesive energy is too high.", "The states at the Fermi level are averaged over about 0.1 eV.", "A label such as Bi1 counts that element's sites, in the structure's order.", "Our list of phases has no other structure of this formula, so none was compared."], "structure": {"cell": {"a": 4.374, "b": 12.459, "c": 9.392}, "sites": [["Sn", "2a", 0, 0, 0], ["Bi", "2a", 0, 0, 0.4988], ["Bi", "4e", 0.5, 0.2496, 0.2486], ["Sb", "2b", 0.5, 0, 0.2043], ["Sb", "2b", 0.5, 0, 0.7166], ["Sb", "4d", 0, 0.245, 0.9625]], "relaxed_in": "r²SCAN+rVV10", "before_relaxation": {"source": "a calculated one from the Alexandria database", "space_group": "Amm2", "cell": {"a": 4.45, "b": 12.554, "c": 9.546}, "sites": [["Sn", "2a", 0, 0, 0], ["Bi", "2a", 0, 0, 0.4984], ["Bi", "4e", 0.5, 0.2491, 0.2531], ["Sb", "2b", 0.5, 0, 0.2032], ["Sb", "2b", 0.5, 0, 0.7143], ["Sb", "4d", 0, 0.2456, 0.9653]]}}, "values": {"formation_energy_eV_per_atom": 0.01, "energy_above_hull_meV_per_atom": null, "cohesive_energy_eV_per_atom": 2.78, "band_gap_eV": 0.0, "states_at_fermi_level_per_eV_per_atom": 0.42, "unenhanced_sommerfeld_coefficient_mJ_per_K2_per_mol_of_atoms": 0.98, "density_g_per_cm3": 8.0, "volume_Å3_per_atom": 31.99, "magnetic_order": "none", "formation_energy_with_spin_orbit_eV_per_atom": 0.036, "band_gap_with_spin_orbit_eV": 0.0, "states_at_fermi_level_with_spin_orbit_per_eV_per_atom": 0.48, "dimensions_of_bonding": 3, "is_polar": true, "nearest_neighbours_Å": {"Sn–Sb": 2.91, "Bi–Sb": 2.97}, "neighbours": {"Sn": "6 Sb (2 at 2.91, 2 at 3.07 and 2 at 3.45 Å) [octahedron, uneven bonds, angles 79 to 97°]", "Bi1": "6 Sb (2 at 2.99, 2 at 3.20 and 2 at 3.53 Å) [octahedron, uneven bonds, angles 77 to 95°]", "Bi2": "6 Sb at 2.97 to 3.47 Å [octahedron, uneven bonds, angles 78 to 96°]", "Sb1": "2 Sn at 2.91 Å and 4 Bi (2 at 3.14 and 2 at 3.53 Å)", "Sb2": "4 Bi (2 at 2.99 and 2 at 3.13 Å) and 2 Sn at 3.45 Å", "Sb3": "5 Bi (2 at 2.97, 1 at 3.20 and 2 at 3.47 Å) and 1 Sn at 3.07 Å"}, "lowest_mixture_of_other_formulas": null, "energy_above_that_mixture_meV_per_atom": null}, "notes_on_the_results": {"notes": ["The values with spin–orbit coupling rest on a further run, with no atom moved. All the others leave it out. In our tests on four compounds of Pb, formation energies lay 0.12 eV per atom below measured enthalpies on average without the coupling, and 0.03 below with it. The coupling's change in the states at the Fermi level is only rough, above all near a band's edge, since its tetrahedra aren't corrected for the bands' curvature.", "The formation energy is relative to grey Sn, rhombohedral Bi and rhombohedral Sb.", "No moments survive from a start with parallel spins."], "on_the_method": {"known_error": "On compounds with a large volume per atom in our tests, it missed measured formation enthalpies by 0.06 eV per atom and volumes by 1.7% on average. Its competing phases and elements may have used any of our builds. Put on one zero, their energies agreed within 0.13 meV per atom in nine of ten, but about one magnetic run in fifty ended in another state."}}, "run_times": {"relaxation_and_ground_state": ["The learned potential PET-MAD, first guess at the structure, which DFT may not use (8 atoms): 11 s on 4 vCPUs (AMD EPYC).", "r²SCAN+rVV10 single point, 4 runs (8 atoms): from 13 s (120 k-points, light settings) to 31 s (336 k-points) on 4 vCPUs (AMD EPYC), summing to 91 s.", "r²SCAN+rVV10 relaxation (8 atoms, 144 k-points, 8 steps): 15 s on 16 vCPUs (AMD EPYC).", "r²SCAN+rVV10 single point with band energies (8 atoms, 225 k-points, bands at 166 k-points): 15 s on 16 vCPUs (AMD EPYC).", "r²SCAN+rVV10 single point with density of states (8 atoms, 105 k-points, 840-point k-mesh for the density of states): 14 s on 16 vCPUs (AMD EPYC).", "r²SCAN+rVV10+SOC single point with density of states (8 atoms, 105 k-points, 840-point k-mesh for the density of states): 39 s on 16 vCPUs (AMD EPYC).", "Together these used 29 vCPU-minutes."]}}